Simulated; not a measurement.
{"formula": "K2Si4O9", "space_group": "P6_3/m", "property": "relaxed structure and ground state", "method": {"name": "PBE", "program": "dft", "in_general": "The crystal is relaxed with density functional theory in a plane-wave PAW code, using PBE, a GGA functional, with spin. DFT starts from a learned potential's guess (PET-MAD or PET-OMat) where that lies near the starting structure, and from the starting structure too where the guess goes far. A few collinear magnetic orders are tried wherever a moment survives, and the relaxation keeps the starting symmetry unless such an order lowers it. All this is at 0 K, for perfectly ordered crystals, without zero-point energy, spin–orbit coupling, a Hubbard U or long-range dispersion forces."}, "values": {"volume_Å3_per_atom": 12.5, "density_g_per_cm3": 2.96, "formation_energy_eV_per_atom": -2.605, "band_gap_eV": 4.64, "least_direct_gap_eV": 4.95, "magnetic_order": "none"}, "structure": {"cell": {"a": 6.705, "c": 9.631}, "sites": [["K", "4f", "1/3", "2/3", 0.0586], ["Si", "2b", 0, 0, 0], ["Si", "6h", 0.3659, 0.1341, 0.25], ["O", "6h", 0.4931, 0.4199, 0.25], ["O", "12i", 0.026, 0.7927, 0.6059]], "relaxed_in": "PBE", "starting_structure": "a measured one from the Crystallography Open Database", "before_relaxation": {"space_group": "P6_3/m", "cell": {"a": 6.612, "c": 9.51}, "sites": [["K", "4f", "1/3", "2/3", 0.0578], ["Si", "2b", 0, 0, 0], ["Si", "6h", 0.3653, 0.1319, 0.25], ["O", "6h", 0.4915, 0.4181, 0.25], ["O", "12i", 0.023, 0.7909, 0.6061]]}}, "measured": ["Measured at an unlisted temperature: a = 6.612 Å and c = 9.510 Å (Swanson and Prewitt, American Mineralogist 68, 581, 1983; COD 9000877). That crystal was made under high pressure. The relaxed volume is 4.1% larger. In the measured cell, the relaxed fractional coordinates put every atom within 0.02 Å of its measured place."], "notes_on_the_results": {"notes": ["Relaxed K₂Si₄O₉: space group P6_3/m, 30 atoms in the primitive cell, 12.50 Å³ per atom, 2.96 g/cm³", "Neighbours: K has 12 O at 2.84 to 3.35 Å. Si1 has 6 O at 1.80 Å [SiO₆ octahedron]. Si2 has 4 O (2 at 1.61, 1 at 1.66 and 1 at 1.68 Å) [SiO₄ tetrahedron, angles 104 to 119°]. O1 has 2 Si at 1.66 and 1.68 Å (134° apart) and 4 K (2 at 3.01 and 2 at 3.35 Å). O2 has 2 Si at 1.61 and 1.80 Å (142° apart) and 2 K at 2.84 and 3.03 Å. The shortest Si–Si distance is 3.08 Å, K–Si 3.46 Å and K–K 3.69 Å.", "Formation energy: −2.605 eV per atom, from bcc K (space group Im-3m), Si (space group Fd-3m) and O₂ molecules.", "Magnetism: no moments survive from a start with parallel spins.", "Band gap (PBE): 4.64 eV, indirect, from M to Γ. The least direct gap is 4.95 eV, at Γ."]}, "run_times": {"this_calculation": ["The learned potential PET-MAD, first guess at the structure, which DFT may not use (30 atoms): 11 s on 4 vCPUs (AMD EPYC).", "PBE single point, 2 runs (30 atoms): 14 s (144 k-points) and 15 s (48 k-points, spin-polarised) on 4 vCPUs (AMD EPYC).", "PBE relaxation (30 atoms, 48 k-points, 7 steps): 6 s on 16 vCPUs (AMD EPYC).", "PBE single point with band energies (30 atoms, 48 k-points, bands at 38 k-points): 7 s on 16 vCPUs (AMD EPYC).", "PBE single point with band energies (30 atoms, 48 k-points, bands at 10 k-points): 8 s on 4 vCPUs (AMD EPYC).", "Together these used 6.7 vCPU-minutes."]}}